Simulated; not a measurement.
{"formula": "CuAg9", "space_group": "Cmmm", "property": "relaxed structure and formation energy", "method": {"name": "r²SCAN", "program": "dft", "known_error": "On alloys and other crystals with few anions or none in our tests, it missed measured formation enthalpies by 0.05 eV per atom and volumes by 1.5% on average. Its competing phases and elements may have used any of our builds. Put on one zero, their energies agreed within 0.13 meV per atom in nine of ten, but about one magnetic run in fifty ended in another state."}, "notes": ["A learned potential took the relaxation's first steps, and DFT finished it. No distortion of lower symmetry was looked for, except any that an order of spins or orbitals brings, so the crystal may be unstable against one.", "The hull is built from a list of measured and predicted phases of these elements, in the same method. Most of those were relaxed by a learned potential and then loosely by DFT, which in a few left the potential's cell as it was.", "In our tests the cohesive energies of 22 transition metals missed by 0.4 eV per atom on average, and a compound carries its elements' errors in proportion.", "The states at the Fermi level are averaged over about 0.1 eV.", "A label such as Ag1 counts that element's sites, in the structure's order.", "The formation energy is relative to fcc Cu and fcc Ag."], "caution": "Some of these results are doubtful; see the notes after them.", "values": {"formation_energy_eV_per_atom": 0.04, "energy_above_hull_meV_per_atom": 40, "cohesive_energy_eV_per_atom": 2.93, "band_gap_eV": 0.0, "states_at_fermi_level_per_eV_per_atom": 0.28, "unenhanced_sommerfeld_coefficient_mJ_per_K2_per_mol_of_atoms": 0.65, "density_g_per_cm3": 10.26, "volume_Å3_per_atom": 16.75, "magnetic_order": "none", "dimensions_of_bonding": 3, "is_polar": false, "nearest_neighbours_Å": {"Ag–Ag": 2.81, "Cu–Ag": 2.81}, "neighbours": {"Cu": "12 Ag (8 at 2.81 and 4 at 2.87 Å) [cuboctahedron]", "Ag1": "8 Ag at 2.81 Å and 4 Cu at 2.87 Å [cuboctahedron]", "Ag2": "12 Ag (4 at 2.87, 6 at 2.91 and 2 at 2.92 Å) [cuboctahedron]", "Ag3": "10 Ag at 2.81 to 2.92 Å and 2 Cu at 2.81 Å [cuboctahedron]", "Ag4": "2 Cu at 2.81 Å and 10 Ag at 2.81 to 2.92 Å [cuboctahedron]", "Ag5": "12 Ag (4 at 2.87, 4 at 2.91 and 4 at 2.92 Å) [cuboctahedron]"}, "lowest_mixture_of_other_formulas": [{"formula": "Ag", "share_of_atoms": 0.9}, {"formula": "Cu", "share_of_atoms": 0.1}], "energy_above_that_mixture_meV_per_atom": 40}, "structure": {"cell": {"a": 4.068, "b": 20.311, "c": 4.054}, "sites": [["Cu", "2a", 0, 0, 0], ["Ag", "2c", 0.5, 0, 0.5], ["Ag", "4i", 0, 0.1986, 0], ["Ag", "4i", 0, 0.4043, 0], ["Ag", "4j", 0, 0.0957, 0.5], ["Ag", "4j", 0, 0.3015, 0.5]], "relaxed_in": "r²SCAN", "before_relaxation": {"source": "a calculated one from the Open Quantum Materials Database", "space_group": "Cmmm", "cell": {"a": 4.131, "b": 20.443, "c": 4.126}, "sites": [["Cu", "2a", 0, 0, 0], ["Ag", "2c", 0.5, 0, 0.5], ["Ag", "4i", 0, 0.1987, 0], ["Ag", "4i", 0, 0.4045, 0], ["Ag", "4j", 0, 0.0955, 0.5], ["Ag", "4j", 0, 0.3015, 0.5]]}}, "notes_on_the_results": {"notes": ["Another structure of this formula, one from OQMD in space group P4/mmm, lies 10 meV per atom below the crystal. That structure has a formation energy of 0.030 eV per atom and 16.7 Å³ per atom, and is listed with 10 atoms in its primitive cell. On its own mesh of k-points, that structure's gap is zero in r²SCAN.", "No lower state came from starting with parallel spins."]}, "run_times": {"relaxation_and_ground_state": ["The learned potential PET-MAD, first guess at the structure, which DFT may not use (10 atoms): 9 s on 4 vCPUs (AMD EPYC).", "r²SCAN single point, 5 runs (10 atoms): from 13 s (60 k-points, spin-polarised) to 33 s (560 k-points) on 4 vCPUs (Intel Xeon), summing to 1.8 min.", "r²SCAN relaxation, 2 runs (10 atoms): 15 s (560 k-points, 5 steps) and 25 s (270 k-points, 7 steps) on 16 vCPUs (Intel Xeon).", "r²SCAN single point with band energies (10 atoms, 256 k-points, bands at 254 k-points): 19 s on 16 vCPUs (Intel Xeon).", "Together these used 23 vCPU-minutes."]}}